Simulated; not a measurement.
{"what": "The passage of one Cd atom through monolayer 1T-ZrS₂ with one S vacancy in the upper face.", "series": ["Metals through monolayer 1T-ZrS₂ with one S vacancy in the upper face (the metal changes)", "Cd through openings in monolayer 1T-ZrS₂ (the opening changes)", "Cd through sheets with one chalcogen vacancy in the upper face (the sheet changes)"], "method": "Plane-wave PAW DFT in our DFT code, with a smooth cutoff about 390 eV, Gaussian smearing of 0.01 eV, a dipole correction and a search for lower electronic states at each minimum and top. Structures, and every value that names no other method, are from r²SCAN+rVV10 on Γ alone, at its own lattice constant. The values of HSE06+rVV10, rev-vdW-DF2, RPBE are single points at those structures, and not their own minima or saddles. HSE06's rVV10 has our DFT code's own fitted damping. RPBE has no dispersion. Each value under energies includes the change that r²SCAN+rVV10 gave on a Γ-centred 3×3 k-mesh. The periodic cell is neutral, with one guest, and the sheet free-standing, with no substrate, metal film or field. Energies are static, with no zero-point or thermal terms, and with collinear spin and no spin–orbit coupling.", "search": "The learned potential PET-MAD-S 1.6 proposed the structures: it dropped the atom on up to ten spots of each face (or of one, where they're alike) and put it at 16 random places in the sheet, all within 2.7 Å of the defect's middle, and relaxed 15 ways through, of which 1 had its minima relaxed in DFT. The minima and tops given here were then relaxed in r²SCAN+rVV10, with every atom free and the cell fixed, the tops by a climbing elastic band. The atom was also dropped into the widest channel in r²SCAN+rVV10 itself. The path is the lowest over all those hops, which may be joined through copies by symmetry. Hops that looked far lower than the highest weren't climbed. No path was tried on which the atom stays behind in place of one of the sheet's, so a lower route may exist.", "lab_check": "The barriers are unchecked, as we found no measured one for a metal's passage through a known opening. Against related measurements, mostly on supported sheets or bulk crystals, r²SCAN+rVV10 missed two of our marks. Taking a top under the free atom's energy plus 0.3 eV as passable, it gave 4 of 5 reported outcomes (3 of them inferred with DFT's help), but not the only one that was blocked, Au at bilayer silica. For K on graphene it gave a binding 46% (0.46 eV) stronger, and a height just over 7% lower, than those on graphite, against marks of 25% and 7%. It met our marks on 6 bond lengths in graphene's holes (1.2% off on average; 4 are EXAFS fits of N-doped carbon powders) and on adatoms' sites and magnetism (5 of 6 right, but not Co's site).", "known_errors": "The search can miss a lower path or minimum. A second one, with other random starts and twice the effort, moved 5 of 58 random cases' barriers by over 0.1 eV: one down by 0.4 eV (53%), and four up by 8 to 14%. Another learned potential led DFT to a barrier over 0.1 eV lower in 2 of 27 (by 4 to 5%), and to such a deeper minimum in 1 of 28 (by 7% of its binding). Cells about twice as large moved 10 barriers by 0.05 eV on average (1.5% of their mean, but 45% of the smallest), and their binding energies by up to 7%, though the cases that depend most on the k-mesh weren't among them. In 4 cases VASP, on the same structures, differed by up to 0.02 eV in the barrier (at most 8%) and up to 0.13 eV in the binding energy (29% of that one).", "definitions": "A minimum counts if the guest has pulled none of the sheet's atoms from its place and lies within 3.5 Å of the defect's axis, or else only where no other was found. A landing is the lowest such one that an atom dropped from that side relaxed into, which can lie within the sheet, or at which the proposed paths stopped at over 1.9 Å from the middle on that side, if the way from there has the same top. A barrier is the path's top over that landing, so it leaves out the energy to get away again afterwards. The binding energy is the free atom's and the empty sheet's, less that of the deepest minimum that counts, which needn't lie on the path. A height is over the sheet's middle plane, as that lies about the atom. The solid metal is hcp Cd.", "empty_sheet": {"cell": "Zr16S31", "unstrained_lattice_constant_A": 3.678, "faces_are_alike": false, "widest_straight_channel_radius_to_the_nuclei_A": 2.06, "cell_moment_muB": {"r²SCAN+rVV10": 0.0, "HSE06+rVV10": 0.0, "rev-vdW-DF2": 0.0, "RPBE": 0.0}, "highest_filled_and_lowest_empty_level_from_the_upper_vacuum_eV": {"r²SCAN+rVV10": [-5.3, -5.15], "HSE06+rVV10": [-5.33, -5.0]}, "about": "This is the lowest form that was found from starts near the plain cut. One whose atoms have hopped to other sites could be lower.", "largest_move_as_the_opening_relaxed_A": 0.44}, "free_atom_moment_muB": {"r²SCAN+rVV10": 0.0, "HSE06+rVV10": 0.0, "rev-vdW-DF2": 0.0, "RPBE": 0.0}, "outcome": "In r²SCAN+rVV10 the cell's moment is 2 μB at the upper landing and 0 at the top, so the barrier assumes that the spin changes freely on the way.", "energies": {"barrier_from_above_eV": {"r²SCAN+rVV10": 3.17, "HSE06+rVV10": 3.13, "rev-vdW-DF2": 3.15, "RPBE": 3.34}, "barrier_from_below_eV": {"r²SCAN+rVV10": 2.2, "HSE06+rVV10": 2.18, "rev-vdW-DF2": 2.41, "RPBE": 2.89}, "binding_energy_eV": {"r²SCAN+rVV10": 1.17, "HSE06+rVV10": 1.17, "rev-vdW-DF2": 0.9, "RPBE": 0.32}, "top_over_the_free_atom_eV": {"r²SCAN+rVV10": 1.99, "HSE06+rVV10": 1.96, "rev-vdW-DF2": 2.25, "RPBE": 3.01}, "deepest_minimum_over_the_solid_metal_eV": {"r²SCAN+rVV10": 0.15}, "top_over_the_solid_metal_eV": {"r²SCAN+rVV10": 3.32}, "deepest_minimum_over_an_adatom_on_the_perfect_sheet_eV": {"r²SCAN+rVV10": -0.87, "HSE06+rVV10": -0.95, "rev-vdW-DF2": -0.72, "RPBE": -0.54}, "top_over_an_adatom_on_the_perfect_sheet_eV": {"r²SCAN+rVV10": 2.29, "HSE06+rVV10": 2.18, "rev-vdW-DF2": 2.43, "RPBE": 2.79}}, "agreement": {"barrier_from_above": "The 4 functionals span 0.21 eV (7% of r²SCAN+rVV10's value), and agree on the sign.", "binding_energy": "The 4 functionals span 0.85 eV (73% of r²SCAN+rVV10's value), and agree on the sign.", "top_over_the_free_atom": "The 4 functionals span 1.05 eV (53% of r²SCAN+rVV10's value), and agree on the sign."}, "rates": {"about": "log₁₀ of the passages a second of an atom at the upper landing, by Arrhenius's law with an assumed, and not calculated, attempt frequency of 10¹³ per second. It leaves out getting away on the far side, and the atom's leaving by easier ways.", "at_100_C": {"r²SCAN+rVV10": -29.8, "HSE06+rVV10": -29.3, "rev-vdW-DF2": -29.5, "RPBE": -32.1, "spread_in_decades": 2.8}, "at_400_C": {"r²SCAN+rVV10": -10.7, "HSE06+rVV10": -10.4, "rev-vdW-DF2": -10.6, "RPBE": -12.0, "spread_in_decades": 1.6}}, "landing_from_above": {"height_A": 1.98, "nearest_neighbours_A": {"Zr": [3.19, 3.2, 3.2]}, "guest_hirshfeld_moment_muB": 0.0, "guest_bader_charge_e": 0.17, "largest_move_of_a_sheet_atom_A": 0.11, "cell_moment_muB": {"r²SCAN+rVV10": 2.0, "HSE06+rVV10": 2.0, "rev-vdW-DF2": 2.0, "RPBE": 2.0}, "about_the_moments": "On the finer k-mesh r²SCAN+rVV10 gives the cell 0.0 μB, so these moments, and the splitting of any levels, come partly from the coarser one.", "highest_filled_and_lowest_empty_level_from_the_upper_vacuum_eV": {"r²SCAN+rVV10": [-5.0, -4.91], "HSE06+rVV10": [-5.01, -4.75]}}, "landing_from_below": {"height_A": -4.19, "nearest_neighbours_A": {"S": [3.52, 3.53, 3.53]}, "guest_hirshfeld_moment_muB": 0.0, "guest_bader_charge_e": 0.08, "largest_move_of_a_sheet_atom_A": 0.03, "cell_moment_muB": {"r²SCAN+rVV10": 0.0, "HSE06+rVV10": 0.0, "rev-vdW-DF2": 0.0, "RPBE": 0.0}, "highest_filled_and_lowest_empty_level_from_the_upper_vacuum_eV": {"r²SCAN+rVV10": [-5.29, -5.16], "HSE06+rVV10": [-5.33, -5.0]}}, "top_of_the_path": {"height_A": -0.35, "nearest_neighbours_A": {"S": [2.54, 2.6, 2.64], "Zr": [2.69, 2.69, 2.86]}, "guest_hirshfeld_moment_muB": 0.0, "guest_bader_charge_e": 0.06, "sheet_bonds_opened": ["S–Zr from 2.54 to 4.17 Å"], "largest_move_of_a_sheet_atom_A": 0.88, "cell_moment_muB": {"r²SCAN+rVV10": 0.0, "HSE06+rVV10": 0.0, "rev-vdW-DF2": 0.0, "RPBE": 0.0}, "about_the_moments": "On the finer k-mesh r²SCAN+rVV10 gives the cell 0.44 μB, so these moments, and the splitting of any levels, come partly from the coarser one.", "highest_filled_and_lowest_empty_level_from_the_upper_vacuum_eV": {"r²SCAN+rVV10": [-5.36, -5.23], "HSE06+rVV10": [-5.42, -5.08]}, "energy_of_bending_the_sheet_alone_eV": 2.3}, "path": {"about": "From above to below, in r²SCAN+rVV10, without the finer mesh. Energies count from the landing from above, and the images' include the smearing's entropy.", "steps": [{"minimum_eV": 0.0, "height_A": 1.98, "nearest_neighbours_A": {"Zr": [3.19, 3.2, 3.2]}}, {"hop": "climbed", "top_eV": 3.21, "images_height_A": [1.98, 1.8, 0.86, -0.35, -1.3, -2.16, -2.94, -3.59, -4.19], "images_eV": [0.0, 0.28, 2.16, 3.21, 2.93, 2.67, 1.8, 1.16, 1.04], "images_cell_moment_muB": [2.0, 2.0, 0.0, 0.0, 2.0, 2.0, 2.0, 0.0, 0.0]}, {"minimum_eV": 1.04, "height_A": -4.19, "nearest_neighbours_A": {"S": [3.52, 3.53, 3.53]}}], "crosses_this_far_from_the_axis_A": 0.5}, "structures": {"about": "Cartesian positions in Å, from r²SCAN+rVV10, of the guest and of 24 of the sheet's atoms about its way.", "cell": [[14.714, 0.0, 0.0], [-7.357, 12.742, 0.0], [0.0, 0.0, 17.0]], "empty": ["Zr -2.12 1.22 -0.30", "S -1.79 -1.03 -1.42", "S -1.84 3.08 1.37", "S -3.85 2.22 -1.59", "Zr 1.88 -5.37 0.07", "Zr 0.00 -2.44 -0.30", "S 1.75 -3.13 1.37", "S 0.00 -4.44 -1.59", "Zr 2.12 1.22 -0.30", "S 3.59 0.05 1.37", "S 1.79 -1.03 -1.42", "Zr 0.00 4.25 0.01", "S 1.84 3.08 1.37", "S 0.00 2.06 -1.42", "Zr 3.68 -2.12 0.01", "S 3.68 -4.26 -1.41", "Zr 5.59 1.06 0.07", "S 5.53 -1.05 -1.41", "Zr 3.71 4.32 0.07", "S 3.85 2.22 -1.59", "S 1.85 5.32 -1.41", "S -3.59 0.05 1.37", "Zr -3.68 -2.12 0.01", "S -1.75 -3.13 1.37"], "landing_from_above": ["Cd 0.00 0.00 1.83", "Zr -2.04 1.18 -0.33", "S -1.82 -1.05 -1.52", "S -1.80 3.06 1.37", "S -3.84 2.22 -1.53", "Zr 1.87 -5.35 0.10", "Zr 0.00 -2.36 -0.32", "S 1.75 -3.08 1.37", "S 0.00 -4.44 -1.53", "Zr 2.04 1.18 -0.32", "S 3.54 0.03 1.37", "S 1.82 -1.05 -1.52", "Zr 0.00 4.27 -0.05", "S 1.80 3.06 1.38", "S 0.00 2.10 -1.52", "Zr 3.70 -2.14 -0.06", "S 3.66 -4.29 -1.42", "Zr 5.57 1.05 0.11", "S 5.54 -1.02 -1.42", "Zr 3.70 4.30 0.10", "S 3.85 2.22 -1.53", "S 1.88 5.31 -1.42", "S -3.55 0.03 1.37", "Zr -3.70 -2.13 -0.05", "S -1.75 -3.08 1.38"], "landing_from_below": ["Cd 0.01 0.00 -4.29", "Zr -2.11 1.22 -0.27", "S -1.77 -1.02 -1.41", "S -1.84 3.10 1.38", "S -3.83 2.21 -1.58", "Zr 1.88 -5.37 0.07", "Zr 0.00 -2.44 -0.27", "S 1.76 -3.14 1.38", "S 0.00 -4.42 -1.58", "Zr 2.12 1.22 -0.27", "S 3.60 0.04 1.38", "S 1.77 -1.02 -1.41", "Zr 0.00 4.25 0.00", "S 1.84 3.10 1.38", "S 0.00 2.05 -1.41", "Zr 3.68 -2.12 0.00", "S 3.67 -4.26 -1.42", "Zr 5.59 1.06 0.07", "S 5.53 -1.05 -1.42", "Zr 3.71 4.32 0.07", "S 3.83 2.21 -1.58", "S 1.85 5.31 -1.42", "S -3.60 0.04 1.38", "Zr -3.68 -2.12 0.00", "S -1.76 -3.14 1.38"], "top_of_the_path": ["Cd 0.43 -0.15 -0.51", "Zr -2.03 1.26 -0.12", "S -1.83 -0.98 -1.60", "S -1.84 3.13 1.54", "S -3.76 2.21 -1.47", "Zr 1.86 -5.47 -0.04", "Zr -0.08 -2.78 -0.76", "S 1.67 -3.15 1.03", "S -0.01 -4.89 -1.81", "Zr 2.13 1.69 0.45", "S 3.55 -0.14 1.31", "S 1.79 -1.60 -2.09", "Zr -0.02 4.44 0.25", "S 1.84 3.56 1.89", "S 0.19 2.34 -1.21", "Zr 3.55 -2.17 -0.38", "S 3.71 -4.43 -1.57", "Zr 5.52 1.05 0.07", "S 5.53 -0.97 -1.51", "Zr 3.78 4.46 0.25", "S 3.70 2.29 -1.29", "S 1.86 5.34 -1.25", "S -3.54 0.00 1.39", "Zr -3.66 -2.16 -0.07", "S -1.68 -3.14 1.17"]}, "run_times": ["relaxation with r²SCAN+rVV10 in our DFT code (3 atoms): 7 s on 8 vCPUs (AMD EPYC).", "starting structures, relaxed by the learned potential PET-MAD-S 1.6 (47 atoms): 32 s on 4 vCPUs (AMD EPYC).", "r²SCAN+rVV10 relaxations in our DFT code, with searches for lower electronic states, 23 runs (47 to 48 atoms): 45 to 770 s each on 16 vCPUs (AMD EPYC, Intel Xeon).", "a search for resting places and paths, by the learned potential PET-MAD-S 1.6 (48 atoms): 200 s on 8 vCPUs (AMD EPYC).", "r²SCAN+rVV10 climbing elastic band in our DFT code, with a search for lower electronic states at its top (48 atoms): 1,072 s on 16 vCPUs (AMD EPYC).", "single points in our DFT code, with searches for lower electronic states, by r²SCAN+rVV10, rev-vdW-DF2, RPBE, 5 runs (1 to 48 atoms): 16 to 1,508 s each on 16 vCPUs (AMD EPYC, Intel Xeon).", "HSE06+rVV10 single point in our DFT code, started from r²SCAN+rVV10's, with searches for lower electronic states, 4 runs (1 to 48 atoms): 13 to 41 s each on one H100.", "single points in our DFT code, with searches for lower electronic states, by r²SCAN+rVV10 (47 atoms): 84 s on 16 vCPUs (Intel Xeon).", "HSE06+rVV10 single point in our DFT code, started from r²SCAN+rVV10's, with searches for lower electronic states (47 atoms): 30 s on one H200.", "r²SCAN+rVV10 relaxation of the solid metal in our DFT code (2 atoms): 7 s on 8 vCPUs (AMD EPYC)."]}